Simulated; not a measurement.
{"formula": "Y2ScInS6", "space_group": "R3", "property": "self-trapping of a carrier as a small polaron", "of": {"carrier": "electron"}, "method": {"name": "r²SCAN supercell at one k-point, searched from several distortions in PBEsol, with the carrier's self-interaction avoided by taking its energy from an orbital of the distorted, neutral cell and its forces from a run with a twentieth of it, and corrected for the cell's size", "program": "VASP 6.6.1, with our DFT code for the permittivities, and pydefect 0.10.1 for the correction", "known_error": "In 34 cases in oxides and halides, of which only three were free holes, it agreed with measurement on whether a carrier traps itself."}, "notes": ["A starting distortion around a single atom was calculated for Sc, In and Y, and for no other element.", "Only a few of the crystal's bonds and sites were distorted, so a trap elsewhere isn't ruled out.", "The remaining notes are on the crystal's structure and ground state.", "The gap in r²SCAN is typically 20 to 30% too narrow, by our tests."], "caution": "Some of these results are doubtful; see the notes after them.", "values": {"trapping_energy_eV": 0.0}, "structure": {"cell": {"a": 6.731, "c": 17.961}, "sites": [["Y", "3a", 0, 0, 0], ["Y", "3a", 0, 0, 0.4954], ["Sc", "3a", 0, 0, 0.6978], ["In", "3a", 0, 0, 0.2024], ["S", "9b", 0.0415, 0.348, 0.7683], ["S", "9b", 0.0427, 0.684, 0.2684]], "relaxed_in": "r²SCAN", "starting_structure": "a calculated one from the Alexandria database"}, "ground_state": {"method": "r²SCAN", "program": "our DFT code", "energy_above_hull_meV_per_atom": 52, "magnetic_order": "none"}, "notes_on_the_results": {"notes": ["The supercell has 50 atoms, and its images lie 9.8 Å apart. In that cell, at one mean-value k-point, away from Γ, VASP relaxed four starting distortions with PBEsol, and then with r²SCAN the lowest that stayed localised and the likeliest that didn't. In r²SCAN, at that k-point, the undistorted cell's lowest empty orbital is 38% on Sc, 28% on In, 19% on S and 15% on Y, counting only what lies within spheres about the atoms, which would miss much of it if it is s-like.", "No self-trapped electron was found. Held on a single In (one with 6 S neighbours), it costs 0.10 eV more than a free electron at the conduction-band bottom, and is on the verge of spreading out. So the trapping energy is given as 0, though that cost is within this method's error. A large polaron, wider than the cell, isn't ruled out."]}, "run_times": {"this_property": ["Our DFT code, r²SCAN single point (10 atoms, 50 k-points): 8 s on 4 vCPUs (Intel Xeon).", "Our DFT code, r²SCAN DFPT Γ-point phonons, permittivity and Born charges with their ground state (10 atoms, 4×4×4 k-mesh, further k-points of its own for the field's response): 39 s on 16 vCPUs (Intel Xeon).", "pydefect, finite-size charge corrections, 2 runs: 2 s each on 4 vCPUs (AMD EPYC)."]}}